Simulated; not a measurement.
{"title": "Diffusion of Os through θ-TaN, by Ta vacancies", "series": ["Guests in θ-TaN, on the Ta site", "Os in conducting nitrides, on a metal's site"], "method": "Plane-wave PAW DFT in our DFT code, in a neutral periodic cell of the ideal crystal, of fixed size, at 0 K, with no zero-point energy or spin–orbit coupling. The learned potential PET-OMat-S 1.0 proposed starting structures, and gives none of the values. r²SCAN relaxed them with quicker settings: a 2×2×2 k-mesh, a smearing of 0.2 eV, coarser grids, larger cores for a host's late metals, and plane waves that fade out around 390 eV. r²SCAN's energies are single points at those structures, on a 6×6×6 mesh (interpolated from a coarser one) with that cutoff at 570 eV and a search for lower electronic and magnetic states, and are extrapolated from a smearing of 0.1 eV to none. PBEsol, RPBE and optB86b-vdW gave single points on the coarse mesh, with spin only where r²SCAN has moments and with those structures stretched to each one's own lattice, and take r²SCAN's correction for the mesh. Tantalum has 13 valence electrons.", "search": "The potential found 16 forms and tried 87 paths between them. r²SCAN then made 14 relaxations, screened the saddles that could matter by single points, and made 14 climbing-image elastic bands, from bent starts. No saddle's vibrations were calculated. The search allows one vacancy, within 5.2 Å of the guest, and at most one host atom on a wrong site, so it leaves out clusters of vacancies. This is diffusion through the perfect lattice, while in a real film grain boundaries are often much faster.", "definitions": "The migration barrier is the highest saddle of the lowest path found on which the guest can travel without end, over the defect's lowest form. The pair has to travel as a whole, so the vacancy must also get round the guest, or leave it and come back. A binding energy is positive where the two attract. The activation energies are the highest saddle over the lone guest on its site, with and without the cost of making the vacancy, and hold at low temperature while few guests are paired. But where a vacancy costs less than the binding energy, most guests on these sites are paired in equilibrium, so the one with equilibrium vacancies counts from the pair, and equals the migration barrier. Clusters aren't allowed for. A guest that prefers another sort of site has to pay that difference too. A removed host atom goes to a reservoir at either of two limits. Each is where the host meets that pure element (body-centred cubic Ta; N₂ gas) or, if that comes first, where the other element's vacancies cost nothing. Each method has its own limits, which are named as in r²SCAN. These are outer bounds, which ignore antisites, the host's other compounds and any that the guest would form. A relaxation volume is by how much the defect would swell the crystal at a fixed shape (which the bulk modulus also assumes), and directions are on the conventional cell's three axes.", "known_errors": "Against measurements, the main method's activation energies with equilibrium vacancies, taken at a pure element's chemical potential or midway between the two and not at these records' narrower limits, were 51% off on average (2.25 eV, and at worst 101% too high, for Mo in MoSi₂) for 10 cases in TiC, ZrC, NbC, NiAl, MoSi₂, TiSi₂, CoSi₂ and TiN, and 9 were too high. That misses our mark for the values. The other functionals erred alike. The cell's size and the search's limits explain a part. The rest, which wasn't tested, is probably that real samples are off stoichiometry, and diffuse by clusters of defects or along boundaries. So diffusion in a real film may be many decades faster. The barrier wasn't checked apart from the other terms. In tests, a final mesh 1.6 times as dense moved 9 barriers by 0.01 eV on average (0.4% of their size, and 0.03 eV at most), and 21 vacancies' formation energies by 0.03 eV on average (1.4% of their size, and 0.13 eV at most). Cells of twice the size moved 14 barriers by 0.09 eV on average (3.0% of their size, and 0.39 eV at most), and 12 vacancies' formation energies by 0.07 eV on average (2.3% of their size, and 0.29 eV at most). VASP in our DFT code's place moved 7 barriers by 0.01 eV on average (0.3% of their size, and 0.02 eV at most), and 4 vacancies' formation energies by 0.01 eV on average (0.3% of their size, and 0.02 eV at most). The search can miss a lower path or form. Of 53 routes that a test searched again, twice as hard and with other potentials, 4 ended with a saddle or a resting form over 0.1 eV lower, and 2 with one that much higher, by up to 23% of the barrier. Binding energies are less sure in proportion. The denser mesh moved 7 of them by 0.03 eV on average (9% of their size, and 0.06 eV at most), and the larger cells moved 10 by 0.04 eV (10%, and 0.14 eV at most).", "host": {"name": "θ-TaN", "structure": "WC type", "space_group": "P-6m2 (187)", "r²SCAN lattice constants, Å": [2.936, 2.936, 2.885], "r²SCAN bulk modulus, GPa": 357, "supercell": "128 sites, at least 11.54 Å from their images", "formation energy, eV per atom": {"r²SCAN": -1.33, "PBEsol": -1.33, "RPBE": -0.94, "optB86b-vdW": -1.33}, "r²SCAN mean Bader charges, e": {"Ta": 1.66, "N": -1.66}, "r²SCAN chemical potentials, in eV from the pure elements'": {"Ta-rich": {"Ta": 0.0, "N": -2.65}, "N-rich": {"Ta": -2.65, "N": 0.0}}}, "values": {"migration barrier, eV": {"r²SCAN": 4.11, "PBEsol": 4.36, "RPBE": 4.15, "optB86b-vdW": 4.26}, "vacancy's formation energy, eV": {"against pure Ta": {"r²SCAN": 3.65, "PBEsol": 3.68, "RPBE": 3.01, "optB86b-vdW": 3.66}, "Ta-rich": {"r²SCAN": 3.65, "PBEsol": 3.68, "RPBE": 3.01, "optB86b-vdW": 3.66}, "N-rich": {"r²SCAN": 1.0, "PBEsol": 1.01, "RPBE": 1.12, "optB86b-vdW": 0.99}}, "activation energy with equilibrium vacancies, eV": {"Ta-rich": {"r²SCAN": 6.02, "PBEsol": 6.34, "RPBE": 5.43, "optB86b-vdW": 6.25}, "N-rich": {"r²SCAN": 4.11, "PBEsol": 4.36, "RPBE": 4.15, "optB86b-vdW": 4.26}}, "binding energy of the lowest pair, eV": {"r²SCAN": 1.75, "PBEsol": 1.69, "RPBE": 1.73, "optB86b-vdW": 1.68}, "activation energy at a fixed concentration of vacancies, eV": {"r²SCAN": 2.36, "PBEsol": 2.67, "RPBE": 2.42, "optB86b-vdW": 2.58}, "r²SCAN binding energy of a pair 5.09 Å apart, partly with the quicker settings, eV": 0.16, "the path's highest hop that moves the guest": {"in which": "the guest moves 2.56 Å", "its top over the lowest pair, eV": {"r²SCAN": 3.71, "PBEsol": 3.83, "RPBE": 3.57, "optB86b-vdW": 3.7}}, "directions": "That barrier is for travel within the (0 0 1) plane or any equivalent. A vacancy that goes further than 5.2 Å from the guest wasn't tried, and might open more directions at that barrier.", "migration barrier in all three dimensions (an upper bound), eV": {"r²SCAN": 5.06, "PBEsol": 5.06, "RPBE": 4.69, "optB86b-vdW": 4.97}, "agreement": "r²SCAN, PBEsol, RPBE and optB86b-vdW put the migration barrier from 4.11 to 4.36 eV, a spread of 6% of r²SCAN's value."}, "rates": {"about": "Each is log₁₀ of a rate in s⁻¹, as ν exp(−E/kT) with that functional's energy. ν is 3.2 THz, the frequency in a sine-shaped well of the limiting hop's r²SCAN height, length and mass. That leaves out the entropy and the number of equivalent hops, which can add two or more decades, and an error of 0.1 eV is 0.75 decades at 400 °C.", "one pair's passages over the highest saddle": {"100 °C": {"r²SCAN": -43.0, "PBEsol": -46.3, "RPBE": -43.5, "optB86b-vdW": -45.1}, "400 °C": {"r²SCAN": -18.3, "PBEsol": -20.1, "RPBE": -18.6, "optB86b-vdW": -19.4}, "800 °C": {"r²SCAN": -6.8, "PBEsol": -7.9, "RPBE": -7.0, "optB86b-vdW": -7.5}}}, "the lowest form, in r²SCAN": {"form": "The guest lies off the sites, 1.44 Å from the nearest. Empty sites: Ta (1.4 Å from the guest), Ta (1.4 Å from the guest).", "guest's nearest atoms' distances, Å": {"N": [1.94, 1.94, 1.94]}, "guest's Bader charge, e": 0.55, "guest's Bader volume, Å³": 18.9, "guest's moment, μB": 0.0, "relaxation volume, Å³": -2.9, "atoms around the guest (x y z from it, Å)": "N 0.00 1.94 0.00; N 1.68 -0.98 0.00; N -1.68 -0.98 0.00; Ta 1.43 2.52 1.45; Ta -1.43 2.52 1.45; Ta 1.43 2.52 -1.46; Ta -1.43 2.52 -1.46; Ta 2.90 -0.03 1.45; Ta -2.90 -0.03 1.45; Ta 2.90 -0.03 -1.46; Ta -2.90 -0.03 -1.46; Ta 1.47 -2.51 1.45; Ta -1.47 -2.51 1.45; Ta 1.47 -2.51 -1.46; Ta -1.47 -2.51 -1.46; N 2.92 1.68 0.00; N -2.92 1.68 0.00; N 0.00 -3.38 0.00; N 0.00 1.79 2.96; N 0.00 1.79 -2.96; N 1.55 -0.90 2.96; N -1.55 -0.90 2.96"}, "the highest saddle, in r²SCAN": {"on a hop in which": "an atom of Ta moves 2.81 Å", "that atom's nearest atoms' distances, Å": {"N": [1.94, 1.94, 2.52, 2.52]}, "guest's nearest atoms' distances, Å": {"N": [2.17, 2.17, 2.17, 2.17, 2.51, 2.51], "Ta": [2.73, 2.73]}, "guest's Bader charge, e": 0.49, "guest's Bader volume, Å³": 15.4, "guest's moment, μB": 0.6, "relaxation volume, Å³": -1.5, "atoms around the guest (x y z from it, Å)": "N -1.27 -1.00 -1.45; N -1.27 -1.00 1.45; N 0.23 1.60 1.45; N 0.23 1.60 -1.45; N 1.66 -0.96 -1.62; N 1.66 -0.96 1.62; Ta -1.24 2.43 0.00; Ta -2.73 -0.14 0.00; Ta 0.22 -0.13 -2.89; Ta 0.22 -0.13 2.89; Ta -1.18 -2.67 0.00; Ta 1.72 2.35 0.00; Ta 2.60 -1.49 0.00; N -2.72 1.57 1.44; N -2.72 1.57 -1.44"}, "path": {"about": "Energies here are r²SCAN's with the quicker settings, over form A, which is the lowest with the final ones. These hops can be repeated without end, and each round advances the guest by 2.54 Å along [1 -1 0] on average.", "forms": {"A": {"energy, eV": 0.0, "form": "The guest lies off the sites, 1.44 Å from the nearest. Empty sites: Ta (1.4 Å from the guest), Ta (1.4 Å from the guest)."}, "B": {"energy, eV": 1.03, "form": "The guest is on a site of Ta, 0.21 Å from its centre. Empty site: Ta (2.7 Å from the guest)."}, "C": {"energy, eV": 1.04, "form": "The guest is on a site of Ta, 0.2 Å from its centre. Empty site: Ta (3.0 Å from the guest)."}}, "hops": [{"from": "B", "to": "B", "in which": "the guest moves 2.56 Å", "top, eV": 3.71}, {"from": "B", "to": "C", "in which": "the guest moves 0.36 Å", "top, eV": 1.06}, {"from": "C", "to": "C", "in which": "an atom of Ta moves 2.81 Å", "top, eV": 4.16}, {"from": "C", "to": "C", "in which": "an atom of Ta moves 2.81 Å", "top, eV": 3.75}, {"from": "C", "to": "B", "in which": "the guest moves 0.36 Å", "top, eV": 1.06}]}, "run_times": ["r²SCAN relaxation of the perfect supercell, in our DFT code (128 atoms): 56 s on 16 vCPUs (AMD EPYC).", "r²SCAN single points at the full cutoff, on the fine mesh with a search for lower electronic states, and on the coarse mesh, in our DFT code, 2 runs (127 to 128 atoms): 1,435 to 4,999 s each on 16 vCPUs (AMD EPYC 9755).", "single points in PBEsol, RPBE, optB86b-vdW, in our DFT code, 2 runs (127 to 128 atoms): 325 to 2,823 s each on 8 vCPUs (Intel Xeon).", "relaxations of a reference crystal or molecule in each functional, in our DFT code, 8 runs (1 to 2 atoms): 7 to 86 s each on 8 vCPUs (AMD EPYC, Intel Xeon).", "a search for forms and paths with the learned potential PET-OMat-S 1.0, which only proposes structures (127 atoms): 1,132 s on 8 vCPUs (AMD EPYC).", "a stretch of the search for the lowest path, which is many r²SCAN relaxations and elastic bands, in our DFT code (127 atoms): 1,399 s on one H100.", "r²SCAN single points at the full cutoff, on the fine mesh with a search for lower electronic states, and on the coarse mesh, in our DFT code, 5 runs (127 to 128 atoms): 34 to 100 s each on one H100.", "single points in PBEsol, RPBE, optB86b-vdW, in our DFT code, 2 runs (127 to 128 atoms): 14 to 132 s each on one H100.", "a search for single sites' forms with the learned potential PET-OMat-S 1.0, which only proposes structures, 2 runs (127 to 128 atoms): 94 to 508 s each on 4 vCPUs (AMD EPYC).", "r²SCAN relaxations of one site, in our DFT code, 2 runs (127 to 128 atoms): 99 to 219 s each on 8 vCPUs (AMD EPYC, AMD EPYC 9755)."]}